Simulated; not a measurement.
{"formula": "CdInPS", "space_group": "R3m", "property": "point defect", "of": {"defect": "S vacancy"}, "method": {"name": "HSE06 supercell at one k-point, with the atoms held where r²SCAN+rVV10 left them after a search in PBEsol, and corrected for its size", "program": "VASP 6.6.1, with our DFT code for the band gap and the permittivities, and pydefect 0.10.1 for the correction", "known_error": "Seven anion vacancies' levels were 0.5 eV from measured ones on average."}, "notes": ["Charges from +2 to −2 were calculated, in a supercell of 48 atoms whose images lie 11.0 Å apart. There, at one mean-value k-point, away from Γ, VASP relaxed 13 defect structures with PBEsol, and then, with r²SCAN+rVV10, the best at each charge that the defect held. A relaxation stops, often at its first step in the second functional, once it is predicted to gain under 4 meV more in the first or 8 meV in the second, and that gain is counted. One that runs out of steps may have up to 50 meV left. The size correction (after Kumagai and Oba) uses a static permittivity of 10.6 to 10.8 by axis.", "VASP then ran HSE06 on six of the defect's structures and on the perfect cell, with the atoms held. Those are the states that were stable in r²SCAN or might become so, and the hybrid hasn't tested any other charge. The valence-band top is the perfect cell's highest level, moved by r²SCAN's step from its k-point to the true top, and the gap of 1.6 eV is HSE06's by our DFT code.", "The remaining notes are on the crystal's structure and ground state.", "The gap in r²SCAN+rVV10 is typically 20 to 30% too narrow, by our tests."], "values": {"host_band_gap_eV": 1.58, "stable_charges": [2, 0], "transition_levels": [{"charges": "+2/0", "above_valence_band_eV": 0.77, "below_conduction_band_eV": 0.81}]}, "structure": {"cell": {"a": 4.148, "c": 20.371}, "sites": [["Cd", "3a", 0, 0, 0], ["In", "3a", 0, 0, 0.4966], ["P", "3a", 0, 0, 0.1242], ["S", "3a", 0, 0, 0.6208]], "relaxed_in": "r²SCAN+rVV10", "starting_structure": "a calculated one, made by putting other elements into a structure from the Materials Project or the Crystallography Open Database and relaxing it with the learned potential PET-OMat"}, "ground_state": {"method": "r²SCAN+rVV10", "program": "our DFT code", "energy_above_hull_meV_per_atom": 12, "magnetic_order": "none"}, "notes_on_the_results": {"notes": ["As the Fermi level rises through the gap, the defect's charge goes from +2 to 0. (+2/0) lies 0.77 eV above the valence-band top and 0.81 eV below the conduction-band bottom. It takes more than one electron at once (negative U), and there the charge +1 lies 0.30 eV higher. No negative state was found to be stable in the gap (though the crossing (0/−1) lies only 0.43 eV inside the conduction band).", "Counting from the valence-band top, the study from r²SCAN+rVV10's energies, in the same gap, has (+2/0) at 0.55 eV.", "At a charge of +2, its nearest In (at first 2.53 Å away) moves about 0.45 Å outwards, and its 3 nearest Cd (at first 2.57 Å away) move about 0.5 Å outwards. At a charge of 0, its nearest In (at first 2.53 Å away) moves about 0.6 Å inwards, and its 3 nearest Cd (at first 2.57 Å away) move by up to 0.4 Å outwards and 0.5 Å inwards."]}, "run_times": {"this_property": ["Our DFT code, r²SCAN single point, 2 runs (4 atoms): 5 s (108 k-points) and 9 s (392 k-points) on 4 vCPUs (AMD EPYC).", "Our DFT code, r²SCAN single point with band energies, 2 runs (4 atoms, 108 k-points): 5 s (bands at 3 k-points) and 8 s (bands at 68 k-points) on 4 vCPUs (AMD EPYC).", "Our DFT code, HSE06 single point (4 atoms, 196 k-points): 12 s on 16 vCPUs (AMD EPYC).", "Our DFT code, r²SCAN single point with band energies (4 atoms, 196 k-points, bands at 4 k-points): 5 s on 4 vCPUs (AMD EPYC 9R45).", "Our DFT code, r²SCAN DFPT Γ-point phonons, permittivity and Born charges with their ground state (4 atoms, 256 k-points, 864-point k-mesh for the density and further k-points of its own for the field's response): 62 s on 4 vCPUs (Intel Xeon 6975P-C).", "pydefect, finite-size charge corrections, 25 runs: 2 to 4 s each on 4 vCPUs, summing to 60 s.", "Its runs, timed or not, include those on the perfect crystal, and the semilocal search for the defect's structures."]}}